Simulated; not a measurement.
{"formula": "Na4In3SbSe8", "space_group": "R-3m", "property": "Bader charges", "method": {"name": "r²SCAN+rVV10, with Bader's analysis of the density", "program": "our DFT code", "known_error": "In our tests on over 100 crystals, our DFT code's and VASP's mean charges of an element differed by 0.01 e in the median, and by about 0.3 e at most, in perchlorates, where our DFT code's match a calculation with all the electrons."}, "notes": ["A Bader charge is not an oxidation state: in a salt it's usually smaller, and in an alloy it also counts how the atoms share the space.", "Our own script averages the atoms' charges, and gives any maximum of the density on a bond between two like atoms of a non-metal or metalloid to those atoms.", "The values leave out spin–orbit coupling.", "The remaining notes are on the crystal's structure and ground state.", "Without spin–orbit coupling, a narrow gap in r²SCAN+rVV10 of a compound of Sb, Te, Hg or Tl can be too wide as well as too narrow."], "structure": {"cell": {"a": 8.015, "c": 20.801}, "sites": [["Na", "3a", 0, 0, 0], ["Na", "9e", 0.5, 0, 0], ["In", "9d", 0.5, 0, 0.5], ["Sb", "3b", 0, 0, 0.5], ["Se", "6c", 0, 0, 0.2403], ["Se", "18h", 0.1623, 0.8377, 0.0905]], "relaxed_in": "r²SCAN+rVV10", "starting_structure": "a calculated one from the Alexandria database"}, "values": {"mean_charges_e": {"Na": 0.85, "In": 1.27, "Sb": 1.09, "Se": -1.04}, "mean_basin_volumes_Å3": {"Na": 9.6, "In": 16.7, "Sb": 21.2, "Se": 34.5}}, "ground_state": {"method": "r²SCAN+rVV10", "program": "our DFT code", "energy_above_hull_meV_per_atom": 13, "magnetic_order": "none"}, "run_times": {"this_property": ["Our DFT code, r²SCAN+rVV10 single point with Bader charges (16 atoms, 100 k-points): 51 s on 4 vCPUs (Intel Xeon)."]}}